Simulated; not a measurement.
{"formula": "AlWO4", "space_group": "C2/m", "property": "core-level binding energy in X-ray photoemission", "of": {"line": "Al 2p3/2"}, "method": {"name": "r²SCAN+U (U = 3 eV on W) without the valence electrons' spin–orbit coupling, with a core electron taken out of one atom in a supercell of 72 atoms, and the valence electrons relaxed (ΔSCF)", "program": "dft", "known_error": "We have set no line with a U against a measurement. Without one, r²SCAN's own energies in crystals with a gap were usually too high, by up to 1.3 eV for a 1s line and 3.8 for others."}, "notes": ["The hole leaves the supercell charged. The DFT code adds 0.44 eV for its periodic images, with the electrons' permittivity of 4.1 to 6.8 that it gives in r²SCAN.", "Counted from the valence band's top, an energy tells as much of that top as of the atom's charge, and a spectrum that is counted from the Fermi level would lie higher.", "The energies are the calculation's own, with no measured line to set their scale. In the supercell, the DFT code's search for a lower state of the electrons was off. Satellites, vibrations and surfaces are left out.", "The remaining notes are on the crystal's structure and ground state.", "In our tests on oxides, the gap in r²SCAN with a U missed measured ones by 0.5 eV on average, and was about as often too wide as too narrow."], "caution": "The crystal's structure or ground state is in some doubt; see the notes after the results.", "values": {"binding_energy_from_the_valence_band_top_eV": 74.03, "counted_from": "the valence band's top"}, "structure": {"cell": {"a": 9.114, "b": 5.726, "c": 4.563, "beta": 92.34}, "sites": [["Al", "4i", 0.2393, 0, 0.5107], ["W", "4g", 0, 0.272, 0], ["O", "4i", 0.0972, 0, 0.8008], ["O", "4i", 0.3849, 0, 0.2219], ["O", "8j", 0.1506, 0.2544, 0.3028]], "relaxed_in": "r²SCAN+U (U = 3 eV on W)", "starting_structure": "a measured one from the Crystallography Open Database"}, "ground_state": {"method": "r²SCAN+U", "program": "dft", "energy_above_hull_meV_per_atom": 0, "magnetic_order": "none"}, "notes_on_the_results": {"notes": ["The same calculation in plain r²SCAN gives 74.46 eV.", "The remaining notes are on the crystal's structure and ground state.", "One compound that might be among its lowest competing phases, W₈O₂₁ (from the Materials Project, space group Pbam, with 116 atoms in its primitive cell), went uncalculated, so the energy above the hull may be too low."]}, "run_times": {"this_property": ["r²SCAN+U single point (12 atoms, 36 k-points): 6 s on 4 vCPUs (AMD EPYC).", "r²SCAN DFPT permittivity and Born charges with their ground state (12 atoms, 160 k-points, further k-points of its own for the field's response): 14 s on 16 vCPUs (AMD EPYC).", "pydefect, image-charge correction: 2 s on 4 vCPUs (Intel Xeon).", "r²SCAN+U ΔSCF core-level binding energy from a ground state and a spin-polarised core-hole run (72 atoms, 6 k-points): 80 s on 16 vCPUs (AMD EPYC).", "r²SCAN single point (12 atoms, 36 k-points): 5 s on 4 vCPUs (AMD EPYC).", "r²SCAN ΔSCF core-level binding energy from a ground state and a spin-polarised core-hole run (72 atoms, 6 k-points): 40 s on 16 vCPUs (AMD EPYC).", "Together these used 37 vCPU-minutes."]}}